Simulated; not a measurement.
{"formula": "Cu3Sb2", "space_group": "Ibam", "property": "optical response and colour of a metal", "method": {"name": "r²SCAN", "program": "dft", "known_error": "In our tests on 21 metals, its reflectance near 633 nm missed the measured one by 4 percentage points in the median, but by 19 to 28 in copper, TiN and AuAl₂, and in an earlier test by 38 in VN."}, "notes": ["The spectrum is that of independent particles, without local fields or spin–orbit coupling. The free electrons' damping isn't calculated, but taken as 0.1 eV. The transitions between bands are smeared by 0.1 eV, and their lifetimes, which would smooth peaks and dips, are left out.", "A reflectance is a flat surface's at normal incidence, and the colour is that of its mirror reflection in daylight. They and ε are means over polarisations. The film is free-standing and has that mean ε, and the sunlight is AM1.5G. The sphere is far smaller than the wavelength, and a value for a range is a mean over photon energy. The dip is the lowest clear local minimum from 390 to 750 nm, and its place is only rough.", "r²SCAN puts the filled d bands of Cu too high, so any transitions from them begin too low, in a true metal by some tenths of an eV.", "The lowest plasmon is taken as the first energy at which ε₁ rises through zero with an ε₂ under 2, or under 5 if that zero is sharp. The strongest peak of energy loss can lie far higher. Over 8 eV ε₁ often grazes zero, so the plasmon can be many eV wide, and another zero could have counted. Its energy hasn't been tested against measurement."], "values": {"unscreened_plasma_energy_of_free_electrons_eV": 6.55, "least_unscreened_plasma_energy_over_polarisations_eV": 5.84, "polarisation_of_plasmon_and_onset": "along c", "lowest_plasmon_eV": 15.5, "interband_onset_eV": null, "reflectance_percent": {"450 nm": 55, "550 nm": 61, "633 nm": 70, "650 nm": 71}, "permittivity_at_633_nm": {"ε1": -10, "ε2": 15}, "dip_in_reflectance": {"wavelength_nm": 500, "reflectance_percent": 53}, "interband_ε2": {"0.5 eV": 95, "0.75 eV": 44, "1 eV": 27, "1.25 eV": 23, "1.5 eV": 18, "2 eV": 14, "3 eV": 14, "5 eV": 6.1}, "plasmonic_quality_−ε1/ε2_at_633_nm": 0.71, "colour_CIELAB": {"L*": 82, "a*": 6, "b*": 6, "C*": 9}, "sunlight_absorbed_by_an_opaque_piece_percent": 28, "daylight_through_a_10_nm_film_percent": 30, "width_of_hyperbolic_range_eV": 0.0, "absorption_of_a_small_sphere_in_water_um2_per_um3": {"400 to 700 nm": 17, "700 to 1350 nm": 3.4}, "mean_interband_ε2_from_800_to_2500_nm": 35}, "structure": {"cell": {"a": 6.044, "b": 10.833, "c": 5.465}, "sites": [["Cu", "4a", 0, 0, 0.25], ["Cu", "8j", 0.2142, 0.3826, 0], ["Sb", "8j", 0.2165, 0.6394, 0]], "relaxed_in": "r²SCAN", "starting_structure": "a calculated one from the Alexandria database"}, "ground_state": {"method": "r²SCAN", "program": "dft", "energy_above_hull_meV_per_atom": 87, "magnetic_order": "none"}, "notes_on_the_results": {"notes": ["The free electrons' plasma energy is 6.55 eV (5.8 along a, 6.5 along b and 7.2 along c). The plasmon is given for light polarised along c, where the crystal conducts best. With the transitions between bands, the lowest plasmon lies at 15.50 eV, where that polarisation's ε₁ rises through zero and ε₂, with the free electrons' part, is 0.61.", "Up to 8 eV, the mean ε₂ of the transitions between bands has a local peak of 15 at 2.7 eV. For light polarised along c, the ε₂ of the transitions between bands is already over 1 at 0.3 eV, the lowest energy that is looked at, so no onset is given. A clear window, in which it stays under 1 just above the plasmon, is looked for only where the plasmon lies under 5 eV.", "At 633 nm, by axis, ε is −4.2 + 24i along a, −14 + 9.0i along b and −13 + 11i along c. Depending on the polarisation, it reflects 60% along a, 77% along b and 73% along c, a contrast of 17 points.", "The absorption of a small sphere of it in water has no strong, clear peak between 0.5 and 5 eV, but rises to 88 μm² per μm³ by 5 eV. The sphere's plasmon needs ε₁ near −3.5 and a small ε₂.", "From 1.55 eV to 1.60 eV, ε₁ is negative for one polarisation and positive for another. But to count as hyperbolic it has to be larger in size than ε₂ in both, and no such range is 0.05 eV wide. Within that stretch it comes nearest at 1.56 eV, where ε is 0.20 + 23i along a, −28 + 16i along b and −30 + 17i along c.", "The remaining notes are on the crystal's structure and ground state.", "The crystal's relaxation began in space group C2/c with 10 atoms in the primitive cell, and ended within 0.03 Å of the higher symmetry of space group Ibam."]}, "run_times": {"this_property": ["r²SCAN single point with independent-particle optics (10 atoms, 320 k-points, 160-point k-mesh for the optics, 142 bands, k·p interpolation between the k-points): 2.7 min on 4 vCPUs (Intel Xeon)."]}}